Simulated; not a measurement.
{"formula": "Y2PdCu4Ga3", "space_group": "P-4m2", "property": "optical response and colour of a metal", "method": {"name": "r²SCAN", "program": "dft", "known_error": "In our tests on 21 metals, its reflectance near 633 nm missed the measured one by 4 percentage points in the median, but by 19 to 28 in copper, TiN and AuAl₂, and in an earlier test by 38 in VN."}, "notes": ["The spectrum is that of independent particles, without local fields or spin–orbit coupling. The free electrons' damping isn't calculated, but taken as 0.1 eV. The transitions between bands are smeared by 0.1 eV, and their lifetimes, which would smooth peaks and dips, are left out.", "A reflectance is a flat surface's at normal incidence, and the colour is that of its mirror reflection in daylight. They and ε are means over polarisations. The film is free-standing and has that mean ε, and the sunlight is AM1.5G. The sphere is far smaller than the wavelength, and a value for a range is a mean over photon energy.", "r²SCAN puts the filled d bands of Cu too high, so any transitions from them begin too low, in a true metal by some tenths of an eV.", "The lowest plasmon is taken as the first energy at which ε₁ rises through zero with an ε₂ under 2, or under 5 if that zero is sharp. The strongest peak of energy loss can lie far higher. Over 8 eV ε₁ often grazes zero, so the plasmon can be many eV wide, and another zero could have counted. Its energy hasn't been tested against measurement."], "structure": {"cell": {"a": 4.023, "c": 10.411}, "sites": [["Y", "2g", 0, 0.5, 0.2536], ["Pd", "1a", 0, 0, 0], ["Cu", "1c", 0.5, 0.5, 0.5], ["Cu", "1d", 0, 0, 0.5], ["Cu", "2g", 0, 0.5, 0.8561], ["Ga", "1b", 0.5, 0.5, 0], ["Ga", "2g", 0, 0.5, 0.6285]], "relaxed_in": "r²SCAN", "starting_structure": "a calculated one from the Alexandria database"}, "values": {"unscreened_plasma_energy_of_free_electrons_eV": 5.0, "least_unscreened_plasma_energy_over_polarisations_eV": 3.51, "polarisation_of_plasmon_and_onset": "across c", "lowest_plasmon_eV": 13.91, "interband_onset_eV": null, "reflectance_percent": {"450 nm": 46, "550 nm": 61, "633 nm": 73, "650 nm": 75}, "permittivity_at_633_nm": {"ε1": -11, "ε2": 8.3}, "interband_ε2": {"0.5 eV": 125, "0.75 eV": 61, "1 eV": 38, "1.25 eV": 25, "1.5 eV": 14, "2 eV": 7.6, "3 eV": 7.0, "5 eV": 7.6}, "plasmonic_quality_−ε1/ε2_at_633_nm": 1.4, "colour_CIELAB": {"L*": 83, "a*": 5, "b*": 15, "C*": 16}, "sunlight_absorbed_by_an_opaque_piece_percent": 29, "daylight_through_a_10_nm_film_percent": 45, "width_of_hyperbolic_range_eV": 0.0, "absorption_of_a_small_sphere_in_water_um2_per_um3": {"400 to 700 nm": 30, "700 to 1350 nm": 3.0}, "mean_interband_ε2_from_800_to_2500_nm": 47}, "ground_state": {"method": "r²SCAN", "program": "dft", "energy_above_hull_meV_per_atom": 76, "magnetic_order": "none"}, "notes_on_the_results": {"notes": ["The free electrons' plasma energy is 5.00 eV (5.6 across c and 3.5 along c). The plasmon is given for light polarised across c, where the crystal conducts best. That polarisation's ε₁ first rises through zero at 3.31 eV, but with an ε₂ of 6.7 that is too damped to count as a plasmon. The lowest zero that is sharp, or has little loss, is the plasmon at 13.91 eV.", "Up to 8 eV, the mean ε₂ of the transitions between bands has a local peak of 8.6 at 4.0 eV. For light polarised across c, the ε₂ of the transitions between bands is already over 1 at 0.3 eV, the lowest energy that is looked at, so no onset is given. A clear window, in which it stays under 1 just above the plasmon, is looked for only where the plasmon lies under 5 eV.", "The absorption of a small sphere of it in water has no strong, clear peak between 0.5 and 5 eV, but rises to 64 μm² per μm³ by 5 eV. The sphere's plasmon needs ε₁ near −3.5 and a small ε₂.", "From 2.55 eV to 2.98 eV, ε₁ is negative for one polarisation and positive for another, and that is the widest of several such stretches. But to count as hyperbolic it has to be larger in size than ε₂ in both, and no such range is 0.05 eV wide. Within that stretch it comes nearest at 2.80 eV, where ε is −3.0 + 6.0i across c and 0.93 + 8.8i along c."]}, "run_times": {"this_property": ["r²SCAN single point with independent-particle optics (10 atoms, 384 k-points, 192-point k-mesh for the optics, 148 bands, k·p interpolation between the k-points): 3.0 min on 4 vCPUs (Intel Xeon)."]}}